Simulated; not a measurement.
{"material": "amorphous SiO₂/largely crystalline HfO₂ with an oxide layer of 75% Ag and 25% C", "family": "dipole layers between amorphous silica and largely crystalline hafnia", "design": {"dopant": "C", "codopant": "Ag", "share": 75}, "added_cations_1e14_per_cm2": {"Ag": 5.44, "C": 1.81}, "method": "Learned potentials made this structure. NEP89 quenched the two films, and PET-MAD relaxed them, and then, with every mass set to 25 u, melted the middle of the stack at 5000 K, held it at 3200 K for 4.5 ps, cooled it to 1400 K in 9 ps and then to 100 K, and relaxed it. r²SCAN at 500 eV (PAW, Γ point, dipole correction) then relaxed it for up to 12 steps, towards 0.12 eV/Å. Atoms tagged 0 stayed where the potentials put them, and those tagged 2 moved as one body. The undoped stacks' and crystalline oxides' values were calculated beforehand in the DFT code, with the same PAW files. A threshold shift is the vacuum step of a blank, which is the same stack with a layer of HfO₂, less this stack's. In trials with C alone, no chain of bonds joined the silica to the hafnia in 12 of 16 cells. The shift of such a cell is that of two separate faces with the oxide between them, and not of a bonded gate stack. About half of the carbon was free CO₂.", "check_against_measurements": "This method missed its check: for six elements, differences between mean shifts were 0.32 V off, where 0.25 was allowed and predicting no change gives 0.44. That supports a large change's direction, and not its size. The other quantities are unchecked. No measured shift was compared for Ag. No measured shift was compared for C.", "limits": "There is no silicon channel, gate metal or fixed charge, and the layer was put at the interface by hand. The potentials have no explicit long-range electrostatics. PET-MAD's energies favour large dipoles more than r²SCAN's do, so it probably exaggerates differences between layers. The slab's free faces can set its gap. The melt's height is fixed by an assumed volume for each oxide, which the added thickness mostly repeats.", "note": "This is one small glass. Its step scatters from glass to glass by 0.6 to 1.2 V, depending on the layer, so only the mean of many is a prediction. A state's shares are as the DFT code divides it among the atoms, and another division would give other shares.", "zero_of_the_shifts": "The blank only adds HfO₂ to HfO₂, which should shift nothing, yet its vacuum step lies 0.26 ± 0.05 V from that of the stack with no layer, for an unknown cause. So the zero of these shifts is unsure by about that much, and those from the blank were mostly more negative than the measured ones.", "threshold_shift_of_all_cells_V": {"mean": -0.906, "standard_error": 0.093, "cells": 125, "mean_from_the_stack_with_no_layer": -0.631}, "r2SCAN": {"vacuum_step_hafnia_less_silica_eV": -1.76, "slab_gap_eV": 2.257, "highest_filled_state_shares": {"O": 0.36, "Si": 0.03, "Hf": 0.0, "Ag": 0.61, "C": 0.0}, "lowest_empty_state_shares": {"O": 0.4, "Si": 0.02, "Hf": 0.07, "Ag": 0.51, "C": 0.0}, "threshold_shift_V": 0.743, "largest_force_left_eV_per_angstrom": 0.309, "dopants": {"Ag": {"effective_coordination_number": 2.6, "oxygen_bond_angstrom": 2.25, "share_of_its_oxygens_on_Si": 0.5, "share_of_its_oxygens_on_Hf": 0.43}, "C": {"effective_coordination_number": 2.91, "oxygen_bond_angstrom": 1.278, "share_of_its_oxygens_on_Si": 0.33, "share_of_its_oxygens_on_Hf": 0.33}}, "Si_O_Si_bridges": 42, "oxygens_on_one_Si": 12, "O_O_bonds": 0}, "structure_from_the_learned_potentials": {"cell_angstrom": [10.5, 10.5, 29.0], "elements": "O Si O O O Si Si Si Si O O Si O O O O Si O O O O O O Si O Si O O O O O Si O O O O Si O O Si O O Si O Si Si O O O Si Si Si Si O Si Si O Si O O O Si Si O O O O O O O O O O Hf O O O Hf Hf Hf O O O Hf O O O O Hf Hf Hf Hf O Hf Hf O O O O O Hf Hf O O O Hf Hf Hf O O O O O O O Hf O O O O O O O Hf O O Hf Hf Hf O O Hf O O O O Hf O O O O O O Hf Ag Ag Ag O O Ag O Ag O C C O Ag O O", "tags": "100111011111110000011000110101110111101010111000010100011101000001110001222211122121211111112122112221212221222211121112211212122111221122112212111111111111111", "positions_angstrom": [[4.542, 0.353, 11.713], [4.524, 10.298, 5.844], [1.972, 4.996, 6.39], [3.083, 0.008, 9.667], [1.473, 4.07, 10.374], [6.409, 4.829, 16.437], [3.104, 3.962, 6.96], [8.878, 5.13, 14.637], [5.721, 9.838, 11.221], [0.819, 8.348, 10.471], [9.201, 5.008, 13.005], [0.207, 8.643, 11.955], [2.017, 1.295, 11.82], [7.626, 3.773, 10.757], [4.598, 0.019, 7.482], [3.506, 0.895, 5.181], [0.924, 6.164, 6.855], [7.426, 4.479, 6.237], [9.435, 8.549, 8.554], [3.624, 3.812, 18.171], [7.091, 0.128, 11.656], [1.912, 10.171, 6.786], [0.801, 6.593, 8.424], [9.848, 1.529, 6.188], [10.467, 7.247, 12.742], [9.254, 6.355, 12.083], [3.828, 8.836, 5.62], [9.832, 1.125, 11.936], [4.62, 3.964, 6.293], [4.345, 1.485, 16.941], [3.995, 5.053, 10.846], [10.382, 7.476, 9.428], [3.237, 8.404, 8.139], [7.809, 0.114, 15.342], [7.753, 6.918, 12.355], [5.353, 5.849, 12.397], [3.312, 1.082, 10.868], [7.57, 10.186, 7.437], [3.267, 5.318, 12.957], [2.565, 8.672, 6.664], [9.186, 9.161, 11.687], [9.697, 3.078, 6.595], [0.765, 0.869, 12.756], [5.718, 8.293, 11.76], [6.39, 6.822, 11.507], [2.15, 1.126, 6.064], [9.974, 0.565, 7.501], [9.91, 5.659, 6.471], [6.497, 2.114, 6.824], [2.96, 4.002, 9.948], [7.138, 0.727, 6.254], [8.685, 0.139, 11.296], [8.919, 4.444, 6.943], [8.658, 4.427, 8.562], [4.135, 9.626, 8.767], [7.26, 4.659, 9.495], [5.492, 9.493, 9.636], [3.905, 3.048, 16.792], [6.092, 4.233, 8.439], [0.948, 9.726, 12.879], [2.488, 2.455, 6.96], [8.942, 10.105, 8.32], [6.124, 3.7, 6.896], [1.508, 7.546, 6.181], [8.492, 1.073, 5.409], [6.71, 6.168, 10.053], [8.737, 0.374, 9.712], [9.539, 6.465, 10.458], [3.309, 4.565, 8.425], [6.03, 0.002, 5.308], [0.724, 1.404, 5.331], [3.696, 2.538, 10.261], [3.644, 2.636, 22.001], [5.394, 3.752, 22.282], [0.147, 5.162, 21.801], [5.387, 5.123, 23.751], [3.964, 6.877, 18.821], [5.43, 8.045, 18.038], [6.954, 0.243, 19.707], [7.146, 1.169, 23.392], [7.144, 10.412, 21.81], [6.919, 7.083, 19.112], [1.893, 10.373, 23.764], [5.976, 0.425, 16.528], [7.141, 7.886, 21.993], [5.465, 9.238, 20.094], [1.857, 1.084, 19.322], [0.742, 1.541, 14.205], [0.21, 4.855, 19.569], [3.646, 0.195, 19.708], [0.29, 0.008, 19.692], [8.795, 2.563, 18.205], [3.632, 5.163, 21.801], [8.732, 8.084, 18.63], [8.897, 3.751, 22.285], [8.89, 5.126, 23.752], [0.125, 8.988, 18.209], [3.712, 9.378, 18.186], [8.899, 10.373, 23.762], [5.394, 10.374, 23.765], [5.391, 9.004, 22.292], [3.497, 5.053, 19.626], [3.641, 10.412, 21.808], [1.89, 3.92, 20.251], [0.146, 2.636, 22.003], [3.637, 6.414, 23.386], [1.894, 3.753, 22.289], [0.605, 2.702, 15.851], [0.146, 10.414, 21.804], [0.14, 7.888, 21.996], [5.398, 2.316, 23.812], [1.886, 7.566, 23.816], [9.04, 1.155, 19.621], [5.48, 9.031, 16.227], [7.103, 1.466, 17.887], [3.645, 1.167, 23.392], [7.181, 9.426, 18.079], [2.24, 7.575, 16.431], [8.792, 3.85, 20.057], [1.897, 2.316, 23.819], [5.392, 7.564, 23.814], [7.342, 4.287, 17.746], [6.186, 1.428, 14.73], [7.139, 6.416, 23.381], [8.243, 1.82, 13.927], [7.137, 5.162, 21.797], [2.188, 7.967, 18.342], [8.892, 9.004, 22.288], [0.146, 1.165, 23.392], [5.434, 4.448, 20.115], [1.898, 9.147, 20.173], [7.229, 5.202, 19.649], [7.148, 2.637, 21.998], [8.887, 7.566, 23.813], [1.603, 6.223, 19.16], [9.936, 1.485, 16.929], [1.89, 9.004, 22.289], [3.639, 7.887, 22.002], [5.914, 6.328, 16.777], [10.482, 3.757, 17.936], [1.891, 5.124, 23.763], [8.895, 2.317, 23.819], [8.858, 9.165, 20.203], [0.14, 6.418, 23.386], [3.096, 6.355, 14.875], [9.838, 9.822, 16.057], [0.374, 7.219, 15.688], [8.974, 6.666, 15.15], [5.152, 3.863, 16.093], [7.274, 7.993, 15.366], [10.001, 4.18, 15.268], [6.891, 3.237, 12.711], [7.364, 4.67, 15.088], [4.132, 5.395, 12.089], [7.467, 1.151, 14.599], [2.518, 3.133, 15.956], [9.933, 3.464, 10.61], [5.284, 1.287, 19.814], [9.265, 6.294, 19.252]]}, "structure_after_r2SCAN": {"cell_angstrom": [10.5, 10.5, 29.0], "elements": "O Si O O O Si Si Si Si O O Si O O O O Si O O O O O O Si O Si O O O O O Si O O O O Si O O Si O O Si O Si Si O O O Si Si Si Si O Si Si O Si O O O Si Si O O O O O O O O O O Hf O O O Hf Hf Hf O O O Hf O O O O Hf Hf Hf Hf O Hf Hf O O O O O Hf Hf O O O Hf Hf Hf O O O O O O O Hf O O O O O O O Hf O O Hf Hf Hf O O Hf O O O O Hf O O O O O O Hf Ag Ag Ag O O Ag O Ag O C C O Ag O O", "tags": "100111011111110000011000110101110111101010111000010100011101000001110001222211122121211111112122112221212221222211121112211212122111221122112212111111111111111", "positions_angstrom": [[4.587, 0.322, 11.678], [4.524, 10.298, 5.844], [1.972, 4.996, 6.39], [3.092, 0.01, 9.642], [1.592, 4.094, 10.457], [6.825, 4.024, 16.285], [3.104, 3.962, 6.96], [9.286, 4.827, 14.706], [5.776, 9.826, 11.191], [0.813, 8.349, 10.454], [9.47, 4.941, 13.05], [0.208, 8.635, 11.935], [2.095, 1.306, 11.733], [7.627, 3.834, 10.792], [4.598, 0.019, 7.482], [3.506, 0.895, 5.181], [0.924, 6.164, 6.855], [7.426, 4.479, 6.237], [9.435, 8.549, 8.554], [4.143, 3.024, 17.957], [7.123, 0.153, 11.579], [1.912, 10.171, 6.786], [0.801, 6.593, 8.424], [9.848, 1.529, 6.188], [10.499, 7.256, 12.762], [9.371, 6.261, 12.105], [3.828, 8.836, 5.62], [9.95, 1.122, 11.774], [4.62, 3.964, 6.293], [4.744, 0.658, 16.788], [4.17, 5.013, 10.759], [10.383, 7.473, 9.421], [3.237, 8.404, 8.139], [8.14, -0.697, 15.122], [7.832, 6.751, 12.39], [5.424, 5.859, 12.369], [3.392, 1.079, 10.822], [7.57, 10.186, 7.437], [3.672, 4.598, 12.903], [2.565, 8.672, 6.664], [9.184, 9.162, 11.714], [9.697, 3.078, 6.595], [0.846, 0.847, 12.624], [5.9, 8.295, 11.764], [6.48, 6.8, 11.478], [2.15, 1.126, 6.064], [9.974, 0.565, 7.501], [9.91, 5.659, 6.471], [6.497, 2.114, 6.824], [3.052, 3.982, 9.945], [7.138, 0.727, 6.254], [8.725, 0.146, 11.277], [8.919, 4.444, 6.943], [8.658, 4.427, 8.562], [4.135, 9.626, 8.767], [7.269, 4.656, 9.491], [5.486, 9.432, 9.629], [4.372, 2.226, 16.582], [6.092, 4.233, 8.439], [1.01, 9.708, 12.808], [2.488, 2.455, 6.96], [8.942, 10.105, 8.32], [6.124, 3.7, 6.896], [1.508, 7.546, 6.181], [8.492, 1.073, 5.409], [6.79, 6.201, 10.01], [8.742, 0.366, 9.697], [9.594, 6.437, 10.478], [3.309, 4.565, 8.425], [6.03, 0.002, 5.308], [0.724, 1.404, 5.331], [3.791, 2.516, 10.19], [4.086, 1.735, 21.818], [5.837, 2.851, 22.099], [0.59, 4.261, 21.618], [5.83, 4.222, 23.568], [4.379, 6.036, 18.693], [5.842, 7.155, 17.845], [7.407, -0.681, 19.518], [7.589, 0.268, 23.209], [7.587, 9.512, 21.627], [7.36, 6.203, 18.882], [2.336, 9.472, 23.581], [6.345, -0.47, 16.376], [7.584, 6.985, 21.81], [5.92, 8.342, 19.928], [2.278, 0.201, 19.193], [0.848, 1.488, 14.059], [0.642, 4.036, 19.433], [4.088, -0.666, 19.542], [0.715, -0.898, 19.519], [9.165, 1.707, 18.021], [4.075, 4.262, 21.618], [9.165, 7.201, 18.363], [9.34, 2.85, 22.102], [9.333, 4.225, 23.569], [0.545, 8.142, 18.031], [4.148, 8.531, 18.043], [9.342, 9.472, 23.579], [5.837, 9.473, 23.582], [5.834, 8.103, 22.109], [3.94, 4.196, 19.447], [4.084, 9.511, 21.625], [2.33, 3.06, 20.062], [0.589, 1.735, 21.82], [4.08, 5.513, 23.203], [2.337, 2.852, 22.106], [0.992, 2.364, 15.83], [0.588, 9.513, 21.621], [0.583, 6.987, 21.813], [5.84, 1.415, 23.629], [2.329, 6.666, 23.633], [9.503, 0.268, 19.387], [5.755, 8.181, 16.066], [7.517, 0.591, 17.724], [4.088, 0.266, 23.209], [7.584, 8.541, 17.845], [2.682, 6.83, 16.28], [9.224, 2.98, 19.887], [2.34, 1.415, 23.636], [5.835, 6.663, 23.631], [7.75, 3.455, 17.584], [6.408, 0.491, 14.545], [7.582, 5.516, 23.198], [8.437, 1.117, 13.828], [7.58, 4.261, 21.614], [2.621, 7.128, 18.198], [9.335, 8.103, 22.105], [0.589, 0.264, 23.209], [5.877, 3.584, 19.951], [2.33, 8.254, 20.007], [7.668, 4.352, 19.485], [7.591, 1.736, 21.815], [9.33, 6.665, 23.63], [2.032, 5.35, 18.939], [10.278, 0.902, 16.59], [2.333, 8.103, 22.106], [4.082, 6.986, 21.819], [6.237, 5.483, 16.618], [10.876, 3.006, 17.772], [2.334, 4.223, 23.58], [9.338, 1.416, 23.636], [9.26, 8.262, 19.987], [0.583, 5.517, 23.203], [3.466, 5.578, 14.797], [10.403, 9.367, 15.616], [0.77, 6.723, 15.523], [9.198, 6.272, 15.473], [5.66, 2.978, 15.869], [7.144, 7.236, 14.63], [10.562, 3.994, 15.209], [7.524, 2.778, 12.645], [7.863, 4.055, 14.999], [4.371, 5.12, 12.028], [7.697, 0.337, 14.435], [2.967, 2.412, 15.793], [10.037, 3.517, 10.538], [5.746, 0.386, 19.654], [9.691, 5.462, 19.123]]}, "run_times": ["melt and quench of 2 cells with the learned potential PET-MAD, 64 runs (159 atoms): 2,135 to 7,452 s each on 4 vCPUs (AMD EPYC, Intel Xeon).", "r²SCAN relaxation, 126 runs (159 atoms): 114 to 886 s each on 16 vCPUs (AMD EPYC, Intel Xeon).", "HSE06 single point, 4 runs (159 atoms): 567 to 666 s each on 16 vCPUs (AMD EPYC, Intel Xeon)."]}